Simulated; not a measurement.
{"formula": "KAu2AsS4", "space_group": "I222", "property": "Mössbauer parameters", "of": {"nucleus": "197Au"}, "method": {"name": "r²SCAN+rVV10", "program": "dft", "known_error": "Those of linear gold(I) were 11 to 38% too small, and those of square-planar gold(III) up to 1.9 mm/s off, most of all where the measured one is near zero."}, "notes": ["Spin–orbit coupling is left out, which can move the gradients at and beside Au. In our tests it moved some heavy elements' by next to nothing, and Bi's in Bi₂Se₃ by over half."], "caution": "The crystal's structure or ground state is in some doubt; see the notes after the results.", "values": {"sites": {"Au": {"isomer_shift_mm_per_s": null, "quadrupole_splitting_mm_per_s": -4.94, "Vzz_1e21_V_per_m2": -46.4, "asymmetry": 0.18, "Vzz_axis": "towards a neighbouring S"}}}, "structure": {"cell": {"a": 6.229, "b": 7.889, "c": 8.194}, "sites": [["K", "2a", 0, 0, 0], ["Au", "4j", 0, 0.5, 0.1799], ["As", "2c", 0, 0, 0.5], ["S", "8k", 0.1949, 0.1664, 0.3418]], "relaxed_in": "r²SCAN+rVV10", "starting_structure": "a calculated one from the Alexandria database"}, "ground_state": {"method": "r²SCAN+rVV10", "program": "dft", "energy_above_hull_meV_per_atom": 50, "magnetic_order": "none"}, "notes_on_the_results": {"notes": ["The parameters are for atoms at rest. Velocities are for the γ ray of 77.3 keV. The splitting has the sign of eQVzz, for the ground level's tabulated quadrupole moment Q of +547 mb (Stone, IAEA, INDC(NDS)-0833, 2021).", "At Au the isomer shift comes out as +1.81 mm/s.", "By Löwdin's projections in the DFT code, Au's d orbitals hold 9.68 electrons, and dxy + dx²−y² − (dxz + dyz)/2 − dz² is +0.23, with z along the axis of Vzz. These counts move charge from anions to cations, so they compare only between sites with like neighbours, and to about 0.03 electron. A positive imbalance makes Vzz more positive, but uneven p orbitals, which aren't counted, often outweigh it.", "The isomer shift is against a source in Pt, from the density at the nucleus by a straight line that is fitted to the measured shifts of 12 sites. It misses those by nearly a fifth of their range, so the shift isn't given as a value.", "The remaining notes are on the crystal's structure and ground state.", "At its size, the gap in r²SCAN+rVV10 is typically 20 to 40% too narrow, by our tests, and can be under half the real one."]}, "run_times": {"this_property": ["r²SCAN+rVV10 single point with electric field gradients (8 atoms, 192 k-points): 38 s on 4 vCPUs (Intel Xeon).", "r²SCAN+rVV10 single point (8 atoms, 192 k-points): 38 s on 4 vCPUs (Intel Xeon).", "Together these used 5.1 vCPU-minutes."]}}